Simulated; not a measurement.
{"formula": "La2Rh3AuSn4", "space_group": "P-4m2", "property": "relaxed structure and formation energy", "method": {"name": "r²SCAN", "program": "dft", "known_error": "On alloys and other crystals with few anions or none in our tests, it missed measured formation enthalpies by 0.05 eV per atom and volumes by 1.5% on average. Its competing phases and elements may have used any of our builds. Put on one zero, their energies agreed within 0.13 meV per atom in nine of ten, but about one magnetic run in fifty ended in another state."}, "notes": ["A learned potential took the relaxation's first steps, and DFT finished it. No distortion of lower symmetry was looked for, except any that an order of spins or orbitals brings, so the crystal may be unstable against one.", "The values with spin–orbit coupling rest on a further run, with no atom moved. All the others leave it out.", "The hull is built from a list of measured and predicted phases of these elements, in the same method. Most of those were relaxed by a learned potential and then loosely by DFT, which in a few left the potential's cell as it was.", "In our tests the cohesive energies of 22 transition metals missed by 0.4 eV per atom on average, and a compound carries its elements' errors in proportion.", "The states at the Fermi level are averaged over about 0.1 eV.", "A label such as Rh1 counts that element's sites, in the structure's order.", "The formation energy is relative to double hcp La, fcc Rh, fcc Au and grey Sn.", "Our list of phases has no other structure of this formula, so none was compared.", "r²SCAN puts grey tin, the reference for Sn, about 0.1 eV per atom too far below white tin, the metal (against the real difference in Mehl et al., arXiv:2010.07168). So a metal's formation energy can be about 0.1 eV too high for each Sn atom, as our fit to measured intermetallics also finds, with a wide scatter. That changes its energy above the hull only where elemental Sn is a competing phase."], "structure": {"cell": {"a": 4.608, "c": 10.581}, "sites": [["La", "2g", 0, 0.5, 0.2499], ["Rh", "1a", 0, 0, 0], ["Rh", "2g", 0, 0.5, 0.624], ["Au", "1b", 0.5, 0.5, 0], ["Sn", "1c", 0.5, 0.5, 0.5], ["Sn", "1d", 0, 0, 0.5], ["Sn", "2g", 0, 0.5, 0.8664]], "relaxed_in": "r²SCAN", "before_relaxation": {"source": "a calculated one from the Alexandria database", "space_group": "P-4m2", "cell": {"a": 4.618, "c": 10.715}, "sites": [["La", "2g", 0, 0.5, 0.2523], ["Rh", "1a", 0, 0, 0], ["Rh", "2g", 0, 0.5, 0.6255], ["Au", "1b", 0.5, 0.5, 0], ["Sn", "1c", 0.5, 0.5, 0.5], ["Sn", "1d", 0, 0, 0.5], ["Sn", "2g", 0, 0.5, 0.8663]]}}, "values": {"formation_energy_eV_per_atom": -0.762, "energy_above_hull_meV_per_atom": 33, "cohesive_energy_eV_per_atom": 4.83, "band_gap_eV": 0.0, "states_at_fermi_level_per_eV_per_atom": 0.66, "unenhanced_sommerfeld_coefficient_mJ_per_K2_per_mol_of_atoms": 1.55, "density_g_per_cm3": 9.3, "volume_Å3_per_atom": 22.46, "magnetic_order": "none", "formation_energy_with_spin_orbit_eV_per_atom": -0.764, "band_gap_with_spin_orbit_eV": 0.0, "states_at_fermi_level_with_spin_orbit_per_eV_per_atom": 0.66, "dimensions_of_bonding": 3, "is_polar": false, "nearest_neighbours_Å": {"Rh–Sn": 2.56, "Au–Sn": 2.7, "La–Sn": 3.48}, "neighbours": {"La": "8 Sn (4 at 3.48 and 4 at 3.51 Å), 6 Rh (2 at 3.51 and 4 at 3.52 Å) and 2 Au at 3.51 Å [1 more Sn at 4.06 Å]", "Rh1": "4 Sn at 2.70 Å, 4 Au at 3.26 Å and 4 La at 3.51 Å", "Rh2": "5 Sn (1 at 2.56 and 4 at 2.65 Å) and 4 La at 3.52 Å", "Au": "4 Sn at 2.70 Å, 4 Rh at 3.26 Å and 4 La at 3.51 Å", "Sn1 and Sn2": "4 Rh at 2.65 Å, 4 Sn at 3.26 Å and 4 La at 3.51 Å", "Sn3": "3 Rh (1 at 2.56 and 2 at 2.70 Å), 2 Au at 2.70 Å and 4 La at 3.48 Å [1 more La at 4.06 Å]"}, "lowest_mixture_of_other_formulas": [{"formula": "LaRh2Sn2", "space_group": "P4/nmm", "share_of_atoms": 0.5, "formation_energy_eV_per_atom": -0.813, "structure_is_from": "OQMD"}, {"formula": "LaRhAuSn2", "space_group": "P2_1/m", "share_of_atoms": 0.5, "formation_energy_eV_per_atom": -0.777, "structure_is_from": "OQMD"}], "energy_above_that_mixture_meV_per_atom": 33}, "notes_on_the_results": {"notes": ["No lower state came from starting with parallel or opposed spins."]}, "run_times": {"relaxation_and_ground_state": ["The learned potential PET-MAD, first guess at the structure, which DFT may not use (10 atoms): 13 s on 4 vCPUs (AMD EPYC).", "r²SCAN single point, 8 runs: from 13 s (10 atoms, 144 k-points, light settings) to 70 s (20 atoms, 72 k-points, spin-polarised, light settings) on 4 vCPUs (AMD EPYC), summing to 4.2 min.", "r²SCAN single point (20 atoms, 72 k-points, spin-polarised, light settings): 27 s on 16 vCPUs (AMD EPYC).", "r²SCAN relaxation (10 atoms, 192 k-points, 5 steps): 13 s on 16 vCPUs (AMD EPYC).", "r²SCAN single point with band energies (10 atoms, 196 k-points, bands at 121 k-points): 17 s on 16 vCPUs (AMD EPYC).", "r²SCAN single point with density of states (10 atoms, 147 k-points, 1,176-point k-mesh for the density of states): 19 s on 16 vCPUs (AMD EPYC).", "r²SCAN+SOC single point with density of states (10 atoms, 147 k-points, 1,176-point k-mesh for the density of states): 45 s on 16 vCPUs (AMD EPYC).", "Together these used 50 vCPU-minutes."]}}